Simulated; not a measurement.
{"material": "amorphous Hf₆₇Mg₃₃ oxide", "family": "amorphous high-κ oxides", "design": {"base": "Hf", "second": "Mg", "second_percent": 33, "third": null, "third_percent": 0, "fourth": null, "fourth_percent": 0, "nitrogen": 0}, "nominal_atomic_percent": {"Hf": 25.09, "Mg": 12.36, "O": 62.55}, "method": "The learned potential PET-MAD-S 1.6 cooled 6 melts of about 100 atoms (starting temperature 4100 to 4500 K) at 93 to 290 K/ps, with its pressure corrected to DFT's, to 45% of their starting temperature, and then to 300 K in a few ps. r²SCAN+rVV10 then relaxed each glass's atoms and volume at 0 K. Springs kept the hot anions from pairing. So fast a quench leaves more disorder than a real glass has, and the composition may really crystallise or unmix. VASP then calculated the cells in r²SCAN+rVV10 at one k-point, without spin. A cell counts as relaxed if no force is over 0.15 eV/Å. A learned potential proposes how the ions follow a strain or a field, and directions in which it slides are pinned. That can leave one cell's modulus a fifth too high. The moduli are Voigt's averages, an upper bound. Neighbours are counted within 1.32 times the cation's usual distance to its three nearest anions, and their means are over the cations. The mean bond length averages each kind of bond's median. The formation energy is from the elements' crystals and molecules, whose runs had their own cutoff and k-meshes, with no correction. The electrons' responses are plain r²SCAN's. The spectrum is of independent electrons on a finer mesh, with the empty bands raised by HSE06's shift. Tauc's line is fitted where α is 30,000 to 200,000 per cm, and no gap is given where it ends well below the cells' lowest transitions. The index is at 633 nm, from ε∞ in a finite field, with that spectrum's dispersion.", "check_against_measurements": {"summary": "Against measurements on dense films and bulk glasses of oxides and oxynitrides, this method's mean error, and its root-mean-square error in a change, were: density 1% low and 5% (45 cases); Young's modulus 18% low and 21% (29 cases); index 1% high and 3% (34 cases); dielectric constant κ 3% low and 37% (76 cases); Tauc gap 13% low and 23% (31 cases, and 1 with no value). Over amorphous materials of all sorts, they were 1% high and 2% for 50 bond lengths, and 1% high and 13% for 53 coordination numbers. No formation energy or thermal conductivity was compared.", "properties": {"density": {"bar": "met", "least_change_taken_as_resolved": "12%"}, "Young's modulus": {"bar": "missed, with an error in a change of 21% (23% among films), against a bar of 11% and 64% for predicting no change", "least_change_taken_as_resolved": "26%"}, "refractive index": {"bar": "missed, with an error in a change of 4.1% among films, against a bar of 3.5% and 19% for predicting no change", "least_change_taken_as_resolved": "7%"}, "dielectric constant κ": {"bar": "missed, with an error in a change of 37% (45% among films), against a bar of 15% and 90% for predicting no change", "least_change_taken_as_resolved": "57%"}, "Tauc gap": {"bar": "missed, with an error in a change of 23%, against a bar of 9% and 39% for predicting no change", "least_change_taken_as_resolved": "26%"}, "mean bond length": {"bar": "missed, with an error in a change of 2.7% among films, against a bar of 2% and 22% for predicting no change", "least_change_taken_as_resolved": "4%"}, "mean coordination number": {"bar": "missed, with an error in a change of 13% (15% among films), against a bar of 10% and 69% for predicting no change", "least_change_taken_as_resolved": "17%"}}}, "density_g_per_cm3": {"mean": 7.998, "standard_error": 0.067, "cells": 6}, "youngs_modulus_gpa": {"mean": 145.22, "standard_error": 5.747, "cells": 5}, "refractive_index": {"mean": 1.991, "standard_error": 0.009, "cells": 4}, "static_dielectric_constant": {"mean": 16.291, "standard_error": 0.61, "cells": 4}, "tauc_gap_ev": {"mean": 5.495, "standard_error": 0.121, "cells": 4}, "mean_coordination": {"mean": 5.902, "standard_error": 0.06, "cells": 6}, "mean_bond_length_angstrom": {"mean": 2.089, "standard_error": 0.006, "cells": 6}, "formation_energy_ev_per_atom": {"mean": -3.525, "standard_error": 0.01, "cells": 6}, "reuss_lower_bound_on_youngs_modulus_gpa": 133.344, "neighbours": {"Hf": {"O": {"number": 6.293, "median_distance_angstrom": 2.103}}, "Mg": {"O": {"number": 5.108, "median_distance_angstrom": 2.052}}, "O": {"Hf": {"number": 2.524, "median_distance_angstrom": 2.103}, "Mg": {"number": 1.011, "median_distance_angstrom": 2.052}}}, "spectrum": {"note": "Near and below the gap it includes the defect states that so fast a quench leaves.", "photon_energy_ev": [4.5, 5.0, 5.5, 6.0, 6.5, 7.0, 7.5, 8.0, 8.5], "epsilon_2": [0.0, 0.002, 0.035, 0.286, 0.926, 2.1, 3.464, 4.515, 4.997]}, "notes_on_the_results": {"remarks": ["2 of the 6 melts showed Bragg peaks at first, and ended amorphous only when cooled again, faster.", "Cell 2 gave no elastic constants. They came out unstable, which this method's noise can cause.", "HSE06's highest filled and lowest empty levels at Γ, which may be a defect's, lie 4.96, 5.61, 5.36, 5.41 eV apart in the cells. It puts the six levels on each side of the gap 1.10 eV further apart, on average, than r²SCAN does.", "Tauc's line is fitted to the cells' mean r²SCAN spectrum of independent electrons, raised by that much, where α is 30,000 to 200,000 cm⁻¹. α first reaches 10,000 cm⁻¹ at 5.70 eV and 100,000 cm⁻¹ at 6.45 eV.", "The cells' own indices are 1.967, 1.994, 2.009, 1.992, and those cells' mean density is 7.997 g/cm³."]}, "run_times": ["melt and quench on the learned potential PET-MAD-S 1.6 (with VASP's single points, to correct its pressure), 6 runs (99 to 101 atoms): 3,745 to 10,158 s each on 4 vCPUs (AMD EPYC, Intel Xeon).", "r²SCAN+rVV10 relaxation in VASP, 6 runs (99 to 101 atoms): 242 to 512 s each on 16 vCPUs (AMD EPYC, Intel Xeon).", "r²SCAN response to a field in VASP, 4 runs (99 to 101 atoms): 745 to 1,929 s each on 16 vCPUs (AMD EPYC, Intel Xeon).", "r²SCAN+rVV10 force constants in VASP, 4 runs (99 to 101 atoms): 468 to 816 s each on 16 vCPUs (AMD EPYC, Intel Xeon).", "r²SCAN+rVV10 elastic constants in VASP, 5 runs (99 to 101 atoms): 737 to 1,262 s each on 16 vCPUs (AMD EPYC, Intel Xeon).", "HSE06 levels in VASP, 4 runs (99 to 101 atoms): 170 to 598 s each on 16 vCPUs (AMD EPYC, Intel Xeon).", "r²SCAN optical spectrum in VASP, 4 runs (99 to 101 atoms): 441 to 832 s each on 16 vCPUs (AMD EPYC, Intel Xeon).", "r²SCAN+rVV10 elastic constants in VASP, with no result: 819 s on 16 vCPUs (Intel Xeon)."]}